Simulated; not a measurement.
{"formula": "Ca2Ag4Al3", "space_group": "Cmce", "property": "electric field gradients and quadrupole couplings", "method": {"name": "r²SCAN", "program": "dft", "known_error": "In our tests on 74 crystals, 83 quadrupole couplings of various elements lay typically 10% from the measured ones, and within 25% four times in five, though small ones can be far off."}, "notes": ["The gradients are for atoms at rest. Vzz is the tensor's principal value of largest size. A coupling is the size of eQVzz/h, for the isotope's tabulated quadrupole moment Q (Stone, IAEA, INDC(NDS)-0833, 2021). A site's number counts its element's sites in the structure's order."], "caution": "Some of these results are doubtful; see the notes after them.", "values": {"sites": {"Ca": {"Vzz_1e21_V_per_m2": 0.9, "asymmetry": 0.07, "isotope": "43Ca", "quadrupole_coupling_size_MHz": 0.891, "highest_NQR_line_MHz": 0.191}, "Ag1": {"Vzz_1e21_V_per_m2": 4.86, "asymmetry": 0.29}, "Ag2": {"Vzz_1e21_V_per_m2": -4.64, "asymmetry": 0.65}, "Al1": {"Vzz_1e21_V_per_m2": 1.01, "asymmetry": 0.6, "Vzz_axis": "at 89° to its shortest bond (to Ag)", "isotope": "27Al", "quadrupole_coupling_size_MHz": 3.6, "highest_NQR_line_MHz": 1.02}, "Al2": {"Vzz_1e21_V_per_m2": 0.86, "asymmetry": 0.17, "Vzz_axis": "at 89° to its shortest bond (to Ag)", "isotope": "27Al", "quadrupole_coupling_size_MHz": 3.03, "highest_NQR_line_MHz": 0.904}}}, "structure": {"cell": {"a": 5.726, "b": 16.103, "c": 7.859}, "sites": [["Ca", "8f", 0, 0.1021, 0.4], ["Ag", "8e", 0.25, 0.4315, 0.25], ["Ag", "8f", 0, 0.1779, 0.0151], ["Al", "4a", 0, 0, 0], ["Al", "8e", 0.25, 0.2643, 0.25]], "relaxed_in": "r²SCAN", "starting_structure": "a calculated one from the Alexandria database"}, "ground_state": {"method": "r²SCAN", "program": "dft", "energy_above_hull_meV_per_atom": 38, "magnetic_order": "none"}, "notes_on_the_results": {"notes": ["By Löwdin's projections, Al1's p orbital along the axis of Vzz holds 0.93 electrons, and the two across it 0.96 each on average; Al2's p orbital along the axis of Vzz holds 0.78 electrons, and the two across it 0.90 each on average. These counts move charge from anions to cations, so they compare only between sites with like neighbours, and to about 0.03 electron. In our tests an imbalance of under 0.2 electron followed the gradient poorly.", "At Ca, Ag1 and Ag2, a coarser mesh of k-points may change the gradient by up to a quarter, or by 0.04 × 10²¹ V/m² where it is small."]}, "run_times": {"this_property": ["r²SCAN single point with electric field gradients, 2 runs (18 atoms): 14 s (300 k-points) and 19 s (540 k-points) on 16 vCPUs (AMD EPYC).", "r²SCAN single point (18 atoms, 300 k-points): 24 s on 16 vCPUs (AMD EPYC).", "Together these used 15 vCPU-minutes."]}}